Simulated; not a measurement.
{"formula": "NaCd4P3", "space_group": "R-3m", "property": "band gap", "method": {"name": "HSE06, without phonons or spin–orbit coupling, but for the values that name the coupling", "program": "dft"}, "structure": {"cell": {"a": 4.346, "c": 33.447}, "sites": [["Na", "3a", 0, 0, 0], ["Cd", "6c", 0, 0, 0.2005], ["Cd", "6c", 0, 0, 0.4018], ["P", "3b", 0, 0, 0.5], ["P", "6c", 0, 0, 0.278]], "relaxed_in": "r²SCAN", "starting_structure": "a calculated one from the Open Quantum Materials Database"}, "values": {"band_gap_eV": 0.65, "gap_type": "direct", "valence_top_at": "Γ", "conduction_bottom_at": "Γ", "least_direct_gap_eV": 0.65, "band_gap_with_spin_orbit_eV": 0.63}, "measured": ["Measured on NaCd4P3 (R-3m): band gap 1.0 eV (nanostructure, diffuse reflectance)."], "ground_state": {"method": "r²SCAN", "program": "dft", "energy_above_hull_meV_per_atom": 0, "band_gap_eV": 0.39, "magnetic_order": "none"}, "notes_on_the_results": {"notes": ["The gap with spin–orbit coupling is HSE06's, less the 0.02 eV that the coupling takes from the gap in r²SCAN on this structure."], "on_the_method": {"known_error": "In our tests on 27 semiconductors to which it gave under 1 eV, HSE06 missed the measured gap by 0.2 eV on average."}}, "run_times": {"this_property": ["HSE06 single point with band energies (8 atoms, 100 k-points, bands at 2 k-points): 23 s on 16 vCPUs (AMD EPYC).", "r²SCAN+SOC single point with band energies (8 atoms, 100 k-points, with a search for the band edges over many further k-points): 9 s on 16 vCPUs (AMD EPYC).", "Together these used 8.5 vCPU-minutes.", "Of these, the runs added for a study of the band edges with spin–orbit coupling (methods run: r²SCAN+SOC) used 2.4 vCPU-minutes.", "A calculation may also rest on runs that weren't added for it."]}}